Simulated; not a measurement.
{"formula": "C4H8N4O2", "space_group": "P-1", "property": "Bader charges", "method": {"name": "r²SCAN+rVV10, with Bader's analysis of the density", "program": "our DFT code", "known_error": "In our tests on over 100 crystals, our DFT code's and VASP's mean charges of an element differed by 0.01 e in the median, and by about 0.3 e at most, in perchlorates, where our DFT code's match a calculation with all the electrons."}, "notes": ["Sites are numbered by element in the order of the structure's list, and are given only where an element's atoms differ by 0.05 e or more.", "A Bader charge is not an oxidation state: in a salt it's usually smaller, and in an alloy it also counts how the atoms share the space.", "Our own script averages the atoms' charges, and gives any maximum of the density on a bond between two like atoms of a non-metal or metalloid to those atoms.", "The remaining notes are on the crystal's structure and ground state.", "In a crystal of molecules, the gap in r²SCAN+rVV10 was typically 35 to 45% narrower than by G₀W₀ in our tests."], "values": {"mean_charges_e": {"C": 1.03, "H": 0.47, "O": -1.28, "N": -1.33}, "charges_of_unlike_sites_e": {"C1": 1.25, "C2": 1.12, "C3": 1.75, "C4": 0.0, "H1": 0.52, "H2": 0.5, "H3": 0.06, "H4": 0.62, "H5": 0.46, "H6": 0.5, "H7": 0.49, "H8": 0.63}, "mean_basin_volumes_Å3": {"C": 7.1, "H": 3.2, "O": 17.8, "N": 16.0}}, "structure": {"cell": {"a": 3.851, "b": 8.559, "c": 9.493, "alpha": 83.97, "beta": 87.32, "gamma": 80.16}, "sites": [["C", "2i", 0.0796, 0.4409, 0.2164], ["C", "2i", 0.0919, 0.2381, 0.4116], ["C", "2i", 0.1331, 0.8042, 0.7978], ["C", "2i", 0.1598, 0.3893, 0.356], ["H", "2i", 0.1198, 0.6229, 0.963], ["H", "2i", 0.1258, 0.0678, 0.5817], ["H", "2i", 0.2769, 0.4639, 0.4187], ["H", "2i", 0.2414, 0.2825, 0.8418], ["H", "2i", 0.3017, 0.2359, 0.6066], ["H", "2i", 0.3472, 0.9975, 0.8351], ["H", "2i", 0.3579, 0.8523, 0.9781], ["H", "2i", 0.3666, 0.7144, 0.1873], ["O", "2i", 0.1288, 0.5731, 0.149], ["O", "2i", 0.4651, 0.2105, 0.8281], ["N", "2i", 0.0523, 0.8576, 0.6657], ["N", "2i", 0.0699, 0.6599, 0.8579], ["N", "2i", 0.1616, 0.1812, 0.5457], ["N", "2i", 0.2776, 0.8934, 0.8784]], "relaxed_in": "r²SCAN+rVV10", "starting_structure": "a measured one from the Crystallography Open Database"}, "ground_state": {"method": "r²SCAN+rVV10", "program": "our DFT code", "energy_above_hull_meV_per_atom": 66, "magnetic_order": "none"}, "run_times": {"this_property": ["Our DFT code, r²SCAN+rVV10 single point with Bader charges (36 atoms, 144 k-points): 19 s on 16 vCPUs (AMD EPYC)."]}}